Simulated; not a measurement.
{"step": "CH2C(O)CHC* → CHC(O)CHC* + H*", "face": "Mo(110)", "about": "Part of a network of reactions for the thermal atomic layer deposition of Mo on itself. The slab was cut from the crystal at rev-vdW-DF2's lattice (a = 3.149 Å), and is 6.7 Å thick, with its lowest 50% of atoms held. In rev-vdW-DF2's tests of this slab with Cl, CO and an adatom, a finer k-mesh than the energies' moved an energy of adsorption by up to 0.03 eV (1.5%), a wider cell (where the site was the same) by 0.02 eV (0.8%), and more held layers by 0.02 eV (0.9%), where the percentages are of those energies' mean size. ", "method": "Plane-wave PAW DFT in our DFT code. rev-vdW-DF2 made the structures and vibrations, from starts that learned potentials proposed, and r²SCAN+rVV10, optB88-vdW and RPBE are single points on those structures. optB88-vdW is close kin to rev-vdW-DF2, so their agreement shows little, and RPBE has no dispersion, so it binds large fragments too weakly. A star marks what is adsorbed. Each fragment is alone in its cell on a clean face, where a film that grows is crowded and rough. Energies are electronic, with no zero-point energy unless they say so. The slab is Mo64, with its lowest 32 atoms held, in a cell of 1.12 nm² by 22.5 Å, with a dipole correction. Its k-mesh is 2×2 shifted for structures and 3×3 for energies, which are extrapolated from a Gaussian smearing of 0.2 eV. Each energy had a search for lower electronic states. rev-vdW-DF2's also tested for a magnet, and the other methods have spin only where it found one. Wavenumbers are with the slab held still, so by the reduced mass the stretch of a bond to one of its atoms is too low, by up to about half where that atom is much the lighter. Reactants and products are each at their lowest found, and apart, from runs that aren't among those timed here. Atoms count as bonded within 1.22 times the sum of their covalent radii plus 0.1 Å, and hollows of different stacking aren't told apart.", "search": "The learned potential PET-MAD began 18 scans and 40 guesses with the bonds half made, and refined the lowest, which it also tried at 24 other places. Another learned potential climbed from 32 copies of the lowest tops. DFT tried 3 of the lowest paths, and a lower one may exist. Moves between sites and conformers are taken to be faster than the step. One calculator jumped between all these structures, which is the likely cause of any warning on its trajectory's energy.", "known_errors": ["Against 15 barriers of small molecules on Ru, Rh, Ir and NiAl, derived from measurements (three are those of functionals that match molecular beams, one of them RPBE), the mean absolute error was 0.41 eV (46% of the mean size) in rev-vdW-DF2, 0.50 (55%) in r²SCAN+rVV10, 0.35 (39%) in optB88-vdW and 0.16 (18%) in RPBE. On average rev-vdW-DF2 put the 7 from the gas 0.56 eV (77%) too low, the 5 splittings on the surface 0.29 eV (31%) too low and the 3 recombinations 0.28 eV (22%) too high. In rev-vdW-DF2, 29 differences between them of over 0.2 eV (0.87 on average) were 58% off, and 86% had the right sign. So rev-vdW-DF2 missed our pass mark (0.2 eV and 25%, with differences under 50% off and 85% right in sign). RPBE met it. Trends between faces are barely tested. No measured case had a halogen, a precursor or a large ligand, or was on Mo or a silicide.", "A random 162 steps were searched again on PET-MAD alone, about three times as hard and from another seed. In rev-vdW-DF2 its top was over 0.1 eV lower (about 14% of a typical barrier) in 24, and that much higher in 11. Only 10 of the lower ones were converged saddles that lead to the products, and those were at most 0.5 eV lower.", "As a test of the program alone, VASP made r²SCAN+rVV10 single points on the same structures for 1099 steps of smaller fragments without spin. Its barriers differed from our DFT code's by a mean 0.004 eV (0.6% of their mean size), and by at most 0.03."], "outcome": "The top is a saddle that was converged on DFT's forces, with a negative curvature along its mode. DFT relaxations from its two sides gave the structures before and after it. Those could stop at 0.05 eV/Å, so either may be a shelf and no true minimum.", "top_above_the_reactants_eV": {"rev-vdW-DF2": 0.81, "r²SCAN+rVV10": 0.86, "optB88-vdW": 0.89, "RPBE": 0.89, "range": "0.08 eV, 9% of their mean size (0.08 eV without RPBE)"}, "reaction_energy_eV": {"rev-vdW-DF2": 0.02, "r²SCAN+rVV10": 0.0, "optB88-vdW": 0.05, "RPBE": 0.08, "range": "0.08 eV, of values near zero (0.05 eV without RPBE)", "signs": "too near zero to tell"}, "rates": {"about": "By transition-state theory, at kT/h over the highest in free energy of the top and the two sides, with no tunnelling, diffusion or count of equivalent paths. Where two fragments meet, a constant is per site, and is to be multiplied by both coverages. The adsorbate's atoms vibrate harmonically on a rigid slab, with imaginary modes and those under 50 cm⁻¹ raised to that, which understates the entropy of what is loosely bound.", "°C": [200, 300, 400], "forward": {"rev-vdW-DF2_zero_point_change_to_the_top_eV": -0.16, "rev-vdW-DF2_prefactor_over_the_top_at_300_°C_per_s": "5.5e+12", "log10_rate_constant_per_s": {"rev-vdW-DF2": [5.8, 7.0, 7.9], "r²SCAN+rVV10": [5.2, 6.6, 7.5], "optB88-vdW": [4.9, 6.3, 7.3], "RPBE": [4.9, 6.3, 7.3], "range": [0.9, 0.7, 0.6], "range_without_RPBE": [0.9, 0.7, 0.6]}}, "backward": {"rev-vdW-DF2_zero_point_change_to_the_top_eV": -0.02, "rev-vdW-DF2_prefactor_over_the_top_at_300_°C_per_s": "8.5e+12", "log10_rate_constant_per_s": {"rev-vdW-DF2": [4.6, 6.1, 7.2], "r²SCAN+rVV10": [3.9, 5.5, 6.6], "optB88-vdW": [4.2, 5.8, 6.9], "RPBE": [4.5, 6.0, 7.0], "range": [0.7, 0.6, 0.6], "range_without_RPBE": [0.7, 0.6, 0.6]}}}, "in_rev-vdW-DF2": {"apart": {"CH2C(O)CHC*": "C to 3 Mo; C to 2 Mo (×2); C to 1 Mo; O to 2 Mo", "CHC(O)CHC*": "C to 3 Mo; C to 2 Mo (×2); C to 1 Mo; O to 2 Mo", "H*": "H to 3 Mo"}, "along_the_path": {"before": {"eV_against_the_top_on_the_structures_mesh": -0.79, "parting_C5–H6_Å": 1.11, "bonded": "C to 3 Mo; C to 2 Mo (×2); C to 1 Mo; O to 2 Mo"}, "top": {"eV_against_the_top_on_the_structures_mesh": 0.0, "parting_C5–H6_Å": 1.64, "bonded": "C to 3 Mo; C to 2 Mo (×2); C to 1 Mo; H to 2 Mo; O to 2 Mo"}, "after": {"eV_against_the_top_on_the_structures_mesh": -0.69, "parting_C5–H6_Å": 2.76, "bonded": "C to 3 Mo; C to 2 Mo (×2); C to 1 Mo; H to 3 Mo; O to 2 Mo"}}, "at_the_top": {"bonds_to_the_slab_Å": {"C1–Mo(s)": [2.11, 2.13, 2.16], "C2–Mo(s)": [2.47, 2.53], "C4–Mo(s)": [2.22], "C5–Mo(s)": [2.22, 2.25], "H6–Mo(s)": [1.84, 2.17], "O8–Mo(s)": [2.08, 2.16]}, "own_bonds_Å": {"C1–C2": 1.46, "C2–H3": 1.1, "C2–C4": 1.47, "C4–C5": 1.45, "C5–H7": 1.1, "C4–O8": 1.39}, "bader_charge_e": -2.2, "bader_charges_e": {"C1": -0.83, "C2": -0.17, "H3": 0.06, "C4": 0.35, "C5": -0.44, "H6": -0.17, "H7": 0.06, "O8": -1.07}, "work_function_eV": {"clean": 4.84, "with_it": 4.62}, "d_band_centre_of_the_bonded_atoms_when_clean_eV": -0.21, "largest_move_of_a_slab_atom_Å": 0.19, "wavenumbers_cm-1": "1057i 190 244 305 351 384 418 458 486 549 568 644 669 762 810 825 979 1071 1117 1180 1262 1498 3001 3015", "structure_Å": "C1 0.00 0.00 1.34; C2 0.90 -0.93 2.01; H3 0.56 -1.67 2.76; C4 2.34 -0.62 1.96; C5 3.44 -1.56 1.87; H6 4.60 -0.45 1.58; H7 3.59 -2.32 2.64; O8 2.59 0.70 1.61; Mo(s) -1.43 0.98 0.15; Mo(s) -0.54 -1.60 0.04; Mo(s) 1.29 1.16 0.06; Mo(s) 2.17 -1.76 0.06; Mo(s) 4.91 -1.58 0.17; Mo(s) 4.06 0.98 0.05"}}, "run_times": ["a search for a fragment's poses with the learned potential PET-MAD (72 atoms): 400 s on 16 vCPUs (AMD EPYC).", "a search for a step's saddles with the learned potential PET-MAD (72 atoms): 851 s on 16 vCPUs (AMD EPYC).", "rev-vdW-DF2 search for a saddle and its ends in our DFT code, with the learned potential PET-MAD choosing the steps (72 atoms): 804 s on 16 vCPUs (AMD EPYC).", "rev-vdW-DF2 relaxation of a slab in our DFT code (64 atoms): 29 s on 16 vCPUs (AMD EPYC).", "rev-vdW-DF2 single point on a slab in our DFT code, with a search for lower electronic states, 3 runs (64 to 72 atoms): 19 to 425 s each on 16 vCPUs (AMD EPYC, Intel Xeon).", "r²SCAN+rVV10 single point on a slab in our DFT code, with a search for lower electronic states, 2 runs (64 to 72 atoms): 123 to 187 s each on 16 vCPUs (AMD EPYC, Intel Xeon).", "optB88-vdW single point on a slab in our DFT code, with a search for lower electronic states, 2 runs (64 to 72 atoms): 37 to 128 s each on 16 vCPUs (AMD EPYC, Intel Xeon).", "RPBE single point on a slab in our DFT code, with a search for lower electronic states, 2 runs (64 to 72 atoms): 32 to 61 s each on 16 vCPUs (AMD EPYC).", "searches for saddles and their ends with a learned potential, and not DFT (72 atoms): 8 s on one shared H100.", "rev-vdW-DF2 force constants of an adsorbate by finite differences in our DFT code, 2 runs (72 atoms): 312 to 324 s each on 16 vCPUs (AMD EPYC)."]}